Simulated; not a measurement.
{"formula": "In2Te3", "space_group": "Imm2", "property": "surface energy and band edges", "of": {"face": "(0 1 0)", "termination": "half a plane of Te, with Te at 1.97 Å and In at 2.11 Å beneath it as cut"}, "method": {"name": "r²SCAN+rVV10 on a slab, with HSE06 for the band edges that are marked so", "program": "dft", "known_error": "In our tests on ten faces, ionisation energies were on average 0.4 eV off in HSE06 and 0.8 in r²SCAN, and up to 1.1 and 1.7 too low (MgO), and seven faces' affinities 0.3 and 0.4 eV off on average, and up to 0.9 and 1.2; the surface energy is untested."}, "notes": ["The band edges are the crystal's own, and leave out the face's states in the gap.", "The cut leaves half of one plane on each side, and a face that ends in a whole plane can have very different values.", "The cut breaks 3.7 In–Te (2.73 Å) bonds per nm², for the two new faces together.", "The slab is bare and stoichiometric. A learned potential (PET-OMat) chose its cut and starting positions, from which r²SCAN+rVV10 relaxed it, with its middle held. A reconstruction may have been missed.", "The values leave out spin–orbit coupling.", "The remaining notes are on the crystal's structure and ground state.", "Without spin–orbit coupling, a narrow gap in r²SCAN+rVV10 of a compound of Sb, Te, Hg or Tl can be too wide as well as too narrow."], "caution": "Some of these results are doubtful; see the notes after them.", "structure": {"cell": {"a": 4.377, "b": 13.178, "c": 6.247}, "sites": [["In", "4d", 0, 0.16, 0], ["Te", "2a", 0, 0, 0.2784], ["Te", "4d", 0, 0.3502, 0.2085]], "relaxed_in": "r²SCAN+rVV10", "starting_structure": "a calculated one from the Materials Project", "slab": {"atoms": 30, "thickness_A": 19.8, "surface_cell": {"a": 4.38, "b": 12.49, "gamma": 90.0}}}, "values": {"surface_energy_J_per_m2": 0.61, "ionisation_energy_eV": 5.21, "electron_affinity_eV": 4.65, "ionisation_energy_hse06_eV": 5.5, "electron_affinity_hse06_eV": 4.58, "gap_at_face_eV": 0.13, "filled_surface_states_above_valence_top_eV": 0.43, "tensile_surface_stress_averaged_over_directions_N_per_m": -0.5, "outer_atoms_move_out_from_slab_middle_A": {"Te": -0.23}}, "ground_state": {"method": "r²SCAN+rVV10", "program": "dft", "energy_above_hull_meV_per_atom": 9, "magnetic_order": "none"}, "notes_on_the_results": {"notes": ["Relaxing moves In atoms by up to 1.4 Å, so the values are of a face that has rearranged, and may no longer end as it was cut.", "Another cut of this face gives 0.51 J/m².", "The remaining notes are on the crystal's structure and ground state.", "The crystal lies 9 meV per atom above another structure of this formula, one from our own calculations in space group Cc."]}, "run_times": {"this_property": ["The learned potential PET-OMat, first guess at the structure, which DFT may not use (5 atoms): 11 s on 4 vCPUs (AMD EPYC).", "The learned potential PET-OMat, screening and relaxations of candidate slabs, 3 runs (at most 128 atoms): from 33 s (1 face) to 3.7 min (14 faces) on 16 vCPUs, summing to 5.0 min.", "r²SCAN+rVV10 relaxation in a fixed cell, 8 runs (cell with vacuum): from 20 s (10 atoms, 24 k-points, 6 steps) to 61 s (30 atoms, 12 k-points, 8 steps) on 16 vCPUs (AMD EPYC), summing to 5.2 min.", "r²SCAN+rVV10 single point, 8 runs: from 13 s (10 atoms, 126 k-points) to 39 s (35 atoms, 15 k-points, cell with vacuum) on 16 vCPUs (AMD EPYC), summing to 3.1 min.", "r²SCAN+rVV10 single point, 8 runs: from 10 s (10 atoms, 12 k-points, cell with vacuum) to 27 s (20 atoms, 8 k-points, cell with vacuum) on 4 vCPUs (AMD EPYC), summing to 2.5 min.", "r²SCAN+rVV10 single point with band energies, 4 runs (cell with vacuum): from 22 s (15 atoms, 35 k-points, bands at 26 k-points) to 72 s (30 atoms, 21 k-points, bands at 21 k-points) on 16 vCPUs (AMD EPYC), summing to 3.6 min.", "r²SCAN+rVV10 single point with band energies, 2 runs (5 atoms, bands at 1 k-point): 7 s (72 k-points) and 8 s (135 k-points) on 4 vCPUs (AMD EPYC).", "HSE06 single point with band energies (5 atoms, 72 k-points, bands at 3 k-points): 24 s on 16 vCPUs (AMD EPYC).", "HSE06 single point, 4 runs (cell with vacuum): from 15 s (10 atoms, 12 k-points) to 2.3 min (25 atoms, 9 k-points) on 16 vCPUs, summing to 4.2 min.", "Together these used 5.9 vCPU-hours.", "These runs were for 4 cuts of its faces together."]}}